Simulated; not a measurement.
{"material": "A free film of monoclinic (P2₁/c) HfO2 with (-101) faces, 12 layers of cations thick, at its crystal's own lattice, bare", "series": ["A free film of monoclinic (P2₁/c) HfO2 with (-101) faces, at its crystal's own lattice, bare. What changes is the thickness.", "A free film of HfO2 with faces that come from the fluorite cube's {110}, 12 layers of cations thick, at its crystal's own lattice, bare. What changes is the phase and its face.", "A free film of a compound in the phase monoclinic (P2₁/c) with (-101) faces, 12 layers of cations thick, at its crystal's own lattice, bare. What changes is the compound."], "method": "Plane-wave PAW DFT in VASP 6.6.1, with static nuclei and a 600 eV cutoff, on a neutral periodic film of Hf24O48 with 14 Å of vacuum and a dipole correction. It was cut from the crystal's r²SCAN+rVV10 structure (indexed on a cell of 5.087, 5.183 and 5.249 Å at 90.0°, 99.3° and 90.0°), with a face of 5.183 × 6.693 Å at 90.0°. Energies are on a 2×1 k-mesh that is shifted off Γ. Levels are on a 2×2 one with Γ, which can miss a band's edge, and so are HSE06's energies, as differences from r²SCAN+rVV10's. One-shot HSE06 is HSE06's energy and levels on r²SCAN+rVV10's orbitals, without self-consistency. There is no vibrational energy, substrate or electrode. The learned potential PET-MAD, with an electrostatic term of ours, relaxed 471 arrangements of a face on 2 cuts of the crystal, with the inside held, and then 15 whole films. It also relaxed 6 starts made from the forms that like films take at another thickness or strain, in a smaller cell or in a like compound. With steps from PET-MAD, r²SCAN+rVV10 relaxed 1 structure. No larger cell was searched, and no other phase unless this film or a like one fell into it. Every atom was free, with no symmetry. The other functionals' values are single points on that structure and on its crystal's. By our own marks, a film keeps its phase if at most a twentieth of its middle layers' bonds break, as few are new, and as vectors they lie within 0.42 Å of the crystal's on average. A bond that moves by over 1.2 Å counts as broken.", "known_errors": ["r²SCAN+rVV10's bare surface energies, as means over Wulff shapes, against 17 measured on oxides, nearly all by calorimetry on powders: 28% off on average (our mark is 25%), and 7 are too large in size; the changes between them are 79% off (mark 50%), and 37 of 49 go the right way. This missed our marks. The measurements disagree too: monoclinic ZrO2 has 3.45 J/m² by its heat of solution (Radha et al., 2009), and 1.93 by that of adsorbing water (Drazin and Castro, 2015).", "r²SCAN+rVV10's shifts of the outer atoms, against 18 from diffraction on TiO2, Al2O3, MgO and ZnO: 64% off on average (our mark is 40%), and 12 are too large in size; 16 of 18 have the right sign. This missed our marks.", "The crystals' ionisation energies in HSE06, one-shot or self-consistent, against 9 from photoemission on oxides and GaN: 7% off on average (our mark is 10%), and 3 are too large in size; the changes between them are 71% off (mark 50%), and 24 of 27 go the right way. This missed our marks.", "A search with twice the effort, from another seed, found a lower form, by over 0.02 J/m², in 0 of 40 bare films that keep their phase. The largest gain was 0.00 J/m², or 0% of their mean surface energy.", "The records give the forms so found, but a film with no such start may have missed as much.", "In PBEsol, Quantum ESPRESSO's energies for each area differ from VASP's by 1.1% on average, in 82 of our bare films.", "On average over the 348 of our bare HfO2 films that had both, one-shot HSE06 differs from self-consistent HSE06 by 0.3% in the energy for each area, +0.05 eV (+0.6%) in the ionisation energy and +0.13 eV (+2.5%) in the gap.", "Another code, our DFT code, with its own PAW files, puts the polar, antipolar and tetragonal crystals' r²SCAN+rVV10 energies over the monoclinic's within 2.1 meV per cation of VASP's, and within 3.5%."], "thickness_at_the_crystal's_density_nm": 2.36, "r²SCAN+rVV10_phase": "Of the 78 bonds that its middle has as cut, it has broken 0, and it has made 0 new. As vectors they lie 0.01 Å from the crystal's. The coordination there is 6.8. So it keeps its phase.", "energies": {"about": "The film's energy over that of its crystal, for the area of its two faces, so it's their mean.", "surface_energy_J_per_m2": {"r²SCAN+rVV10": 1.85, "r²SCAN": 1.613, "PBEsol": 1.494, "LDA": 1.714, "one-shot HSE06": 1.469, "spread_as_percent_of_the_main_value": 21}, "the_compound's_usual_phase": "monoclinic (P2₁/c)", "the_film's_energy_over_that_phase's_crystal_meV_per_cation": {"r²SCAN+rVV10": 333.8, "r²SCAN": 291.1, "PBEsol": 269.5, "LDA": 309.3, "one-shot HSE06": 265.0}}, "r²SCAN+rVV10_stress": {"about": "The film's stress beyond its crystal's, as the mean of its two faces. It's positive where a face would shrink, and x is along the cell's first axis.", "surface_stress_N_per_m": {"xx": -2.06, "yy": 5.57, "xy": -0.01}}, "levels_eV": {"the_top's_vacuum_over_the_bottom's": {"r²SCAN+rVV10": 0.0, "r²SCAN": 0.0, "PBEsol": 0.0, "LDA": 0.0}, "about_the_edges": "Against the vacuum beside each face. The film's own edges are its last filled and first empty levels, wherever in the film they lie. The crystal's edges are those of the bulk, placed by the mean potential at the middle layers' cations, so they leave out surface states and confinement.", "the_film's_own_edges": {"r²SCAN+rVV10": {"top": {"ionisation_energy": 6.88, "electron_affinity": 2.4}, "bottom": {"ionisation_energy": 6.89, "electron_affinity": 2.4}, "gap": 4.49}, "one-shot HSE06": {"top": {"ionisation_energy": 7.64, "electron_affinity": 1.93}, "bottom": {"ionisation_energy": 7.64, "electron_affinity": 1.93}, "gap": 5.71}}, "the_crystal's_edges": {"r²SCAN+rVV10": {"top": {"ionisation_energy": 6.99, "electron_affinity": 2.44}, "bottom": {"ionisation_energy": 6.99, "electron_affinity": 2.44}, "gap": 4.55}, "one-shot HSE06": {"top": {"ionisation_energy": 7.73, "electron_affinity": 1.97}, "bottom": {"ionisation_energy": 7.73, "electron_affinity": 1.97}, "gap": 5.76}}}, "r²SCAN+rVV10_structure": {"about": "Coordinations are Hoppe's effective ones, with their weighted bond lengths. An anion's charge is Bader's, with its hydrogens'. A face's anions are those down to 1.2 Å under its outer layer of cations.", "space_group_within_0.05_A": "P2_1", "its_cut_leaves_two_like_faces": true, "the_crystal": {"coordination": 6.8, "bond_A": 2.125, "bader_charge_e": 2.65, "anions": ["4 O on 3 cations at 2.08 Å, -1.30 e", "4 O on 4 cations at 2.19 Å, -1.35 e"]}, "layers_of_cations_from_the_top": {"coordination": [5.0, 6.8, 6.7, 6.8, 6.8, 6.8, 6.8, 6.8, 6.8, 6.7, 6.8, 5.0], "bond_A": [2.065, 2.122, 2.13, 2.126, 2.126, 2.126, 2.126, 2.126, 2.126, 2.13, 2.122, 2.064], "bader_charge_e": [2.58, 2.65, 2.65, 2.65, 2.65, 2.65, 2.65, 2.65, 2.65, 2.65, 2.65, 2.58]}, "spacings_between_them_A": [1.793, 1.955, 1.987, 1.958, 1.967, 1.971, 1.967, 1.957, 1.987, 1.953, 1.79], "their_changes_from_the_crystal's_percent": [-8.9, -0.7, 1.0, -0.5, -0.1, 0.1, -0.1, -0.6, 0.9, -0.8, -9.1], "each_face's_anions_and_any_foreign_ones_inside": {"top": ["1 O on 2 cations at 2.01 Å, -1.27 e", "4 O on 3 cations at 2.11 Å, -1.30 e"], "bottom": ["1 O on 2 cations at 2.01 Å, -1.27 e", "4 O on 3 cations at 2.11 Å, -1.30 e"]}, "cell_A": [[5.183, 0.0, 0.0], [0.0, 6.693, 0.0], [0.0, 0.0, 37.6]], "fractional_positions": {"O": "0.9722 0.7924 0.8136; 0.7639 0.3471 0.7902; 0.2333 0.2931 0.7838; 0.6300 0.0164 0.7622; 0.1213 0.8816 0.7517; 0.7331 0.6088 0.7398; 0.2581 0.5452 0.7321; 0.8546 0.2821 0.7106; 0.3629 0.1291 0.7075; 0.7586 0.8652 0.6863; 0.2383 0.7957 0.6779; 0.1485 0.3824 0.6573; 0.6508 0.5404 0.6566; 0.7424 0.1261 0.6346; 0.2600 0.0575 0.6270; 0.3467 0.6391 0.6052; 0.8458 0.7999 0.6036; 0.7589 0.3850 0.5823; 0.2413 0.3145 0.5746; 0.1571 0.8989 0.5534; 0.6570 0.0597 0.5512; 0.7419 0.6441 0.5298; 0.2598 0.5738 0.5223; 0.3444 0.1582 0.5010; 0.8445 0.3191 0.4988; 0.7597 0.9035 0.4775; 0.2419 0.8332 0.4700; 0.1567 0.4175 0.4485; 0.6568 0.5783 0.4464; 0.7410 0.1628 0.4252; 0.2587 0.0923 0.4175; 0.3456 0.6775 0.3962; 0.8469 0.8382 0.3946; 0.7597 0.4197 0.3728; 0.2422 0.3512 0.3652; 0.1497 0.9369 0.3431; 0.6475 0.0947 0.3426; 0.7376 0.6815 0.3220; 0.2580 0.6121 0.3135; 0.8636 0.3477 0.2925; 0.3549 0.1952 0.2891; 0.7573 0.9315 0.2676; 0.2321 0.8683 0.2600; 0.6191 0.5941 0.2486; 0.1276 0.4607 0.2375; 0.7322 0.1840 0.2161; 0.2630 0.1300 0.2097; 0.4726 0.6846 0.1864", "Hf": "0.9655 0.0558 0.7876; 0.0143 0.5690 0.7784; 0.5273 0.3150 0.7453; 0.4584 0.8349 0.7254; 0.9581 0.5705 0.6901; 0.0411 0.0932 0.6766; 0.5405 0.8328 0.6374; 0.4589 0.3488 0.6236; 0.9600 0.0912 0.5858; 0.0421 0.6083 0.5711; 0.5420 0.3501 0.5333; 0.4593 0.8679 0.5189; 0.9592 0.6094 0.4809; 0.0420 0.1272 0.4664; 0.5418 0.8690 0.4287; 0.4598 0.3861 0.4140; 0.9585 0.1285 0.3762; 0.0401 0.6445 0.3624; 0.5405 0.3841 0.3232; 0.4576 0.9066 0.3097; 0.9577 0.6420 0.2744; 0.0263 0.1621 0.2546; 0.5132 0.9083 0.2215; 0.4646 0.4212 0.2124"}}, "run_times": ["a crystal's r²SCAN+rVV10 relaxation in VASP, with steps from PET-MAD (12 atoms): 473 s on 16 vCPUs (AMD EPYC).", "a search of the faces with the learned potential PET-MAD, 3 runs (72 atoms): 139 to 343 s each on 16 vCPUs (AMD EPYC, Intel Xeon).", "a film's r²SCAN+rVV10 relaxation in VASP, with steps from PET-MAD (72 atoms): 1,478 s on 16 vCPUs (AMD EPYC).", "relaxations with the learned potential PET-MAD, 2 runs (72 atoms): 43 to 86 s each on 8 vCPUs (AMD EPYC).", "a film's single points in VASP, in r²SCAN+rVV10, r²SCAN, PBEsol and the LDA, with Bader's charges by critic2 (72 atoms): 1,989 s on 16 vCPUs (AMD EPYC).", "a film's one-shot HSE06 single point in VASP, after one in r²SCAN+rVV10 (72 atoms): 1,396 s on 16 vCPUs (AMD EPYC).", "a crystal's single points in VASP, in r²SCAN+rVV10, r²SCAN, PBEsol and the LDA, with Bader's charges by critic2 (12 atoms): 165 s on 8 vCPUs (Intel Xeon).", "a crystal's one-shot HSE06 single point in VASP, after one in r²SCAN+rVV10, 2 runs (12 atoms): 103 to 135 s each on 8 vCPUs (AMD EPYC, Intel Xeon).", "a crystal's single points in VASP, in r²SCAN+rVV10, r²SCAN, PBEsol and the LDA, with Bader's charges by critic2 (12 atoms): 176 s on 16 vCPUs (AMD EPYC)."]}